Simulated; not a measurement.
{"formula": "C11H9N5O8", "space_group": "Cc", "property": "effective masses", "method": {"name": "r²SCAN+rVV10 without spin–orbit coupling or phonons, as the bare bands' conductivity masses, averaged over each edge's carriers at 300 K", "program": "The DFT code and BoltzTraP2 26.3.1"}, "notes": ["A carrier's mass is the harmonic mean over directions.", "The distance to the next band is the least at one k-point, among the states within 0.1 eV of the edge.", "A density-of-states mass gives the effective density of states at 300 K, and can lie under the conductivity mass where a band isn't parabolic.", "Values are capped at 50 mₑ. A heavier mass is only rough, and the interpolation's noise can make it far too light.", "Coordinates of k are in the reciprocal axes of the conventional cell."], "caution": "The crystal's structure or ground state is in some doubt; see the notes after the results.", "structure": {"cell": {"a": 9.894, "b": 8.835, "c": 14.152, "beta": 96.52}, "sites": [["C", "4a", 0, 0.0089, 0], ["C", "4a", 0.0009, 0.0811, 0.4194], ["C", "4a", 0.0563, 0.2231, 0.4277], ["C", "4a", 0.0575, 0.0399, 0.5892], ["C", "4a", 0.1137, 0.1827, 0.5981], ["C", "4a", 0.1145, 0.2876, 0.5181], ["C", "4a", 0.2629, 0.2455, 0.0372], ["C", "4a", 0.3054, 0.2992, 0.203], ["C", "4a", 0.328, 0.1032, 0.0538], ["C", "4a", 0.368, 0.1627, 0.2208], ["C", "4a", 0.3802, 0.0638, 0.1449], ["H", "4a", 0.0567, 0.0324, 0.151], ["H", "4a", 0.172, 0.3963, 0.9402], ["H", "4a", 0.2129, 0.4425, 0.1002], ["H", "4a", 0.2194, 0.2236, 0.8932], ["H", "4a", 0.2907, 0.3831, 0.2562], ["H", "4a", 0.3747, 0.0806, 0.4948], ["H", "4a", 0.4075, 0.1315, 0.2923], ["H", "4a", 0.4311, 0.0441, 0.6582], ["H", "4a", 0.4575, 0.4595, 0.8506], ["O", "4a", 0.0158, 0.2433, 0.265], ["O", "4a", 0.0815, 0.4447, 0.3429], ["O", "4a", 0.1597, 0.4185, 0.5248], ["O", "4a", 0.1738, 0.1324, 0.7573], ["O", "4a", 0.2177, 0.3555, 0.7062], ["O", "4a", 0.333, 0.017, 0.9759], ["O", "4a", 0.3797, 0.3093, 0.411], ["O", "4a", 0.447, 0.2582, 0.5581], ["N", "4a", 0.0512, 0.3097, 0.3402], ["N", "4a", 0.172, 0.2273, 0.6928], ["N", "4a", 0.2096, 0.2897, 0.9505], ["N", "4a", 0.2557, 0.3364, 0.113], ["N", "4a", 0.4385, 0.3452, 0.489]], "relaxed_in": "r²SCAN+rVV10", "starting_structure": "a measured one from the Crystallography Open Database"}, "values": {"electron_mass_mₑ": 16, "electron_masses_by_direction_mₑ": {"at 11° from the normal to the ab plane": 8.2, "along b": 27, "at 11° from a": 34}, "electron_density_of_states_mass_mₑ": 15, "effective_density_of_conduction_states_at_300_K_per_cm3": 1.4e+21, "conduction_bottom_at": "near k = (0.28, 0.42, −0.11)", "distance_to_the_next_conduction_band_eV": 0.0, "hole_mass_mₑ": 16, "hole_masses_by_direction_mₑ": {"along a": 11, "along b": 12, "normal to the ab plane": "over 50"}, "hole_density_of_states_mass_mₑ": 11, "effective_density_of_valence_states_at_300_K_per_cm3": 9.7e+20, "valence_top_at": "Γ", "distance_to_the_next_valence_band_eV": 0.0}, "ground_state": {"method": "r²SCAN+rVV10", "program": "dft", "energy_above_hull_meV_per_atom": 467, "magnetic_order": "none"}, "notes_on_the_results": {"notes": ["Holes, whose edge lies at Γ: 11.0 mₑ along a, 11.9 along b and 99 normal to the ab plane, with a harmonic mean of 16.2. Their density-of-states mass, with all bands and valleys, is 11.4 mₑ. At the edge's own wavevector, the next band lies 0.02 eV lower. Among the states within 0.1 eV of the edge, that vertical distance falls to zero.", "The remaining notes are on the crystal's structure and ground state.", "Its volume ends 8% smaller and its cell's a ends 7% shorter than in the measured structure from which it began. The calculation leaves out thermal and zero-point expansion.", "In our tests on crystals of molecules, so narrow a gap in r²SCAN+rVV10 was typically 25 to 40% narrower than HSE06's, which may itself be too narrow."], "on_the_method": {"known_error": "We have no test on crystals of molecules or on bands as narrow as its electrons' and holes', whose masses depend strongly on the functional, and whose real carriers often hop as small polarons."}}, "run_times": {"this_property": ["r²SCAN+rVV10 single point with band energies, 6 runs (66 atoms, 16 k-points): from 16 s (bands at 1 k-point) to 5.5 min (bands at 320 k-points) on 16 vCPUs (Intel Xeon), summing to 15 min.", "BoltzTraP2, band interpolation and Boltzmann transport (66 atoms, 6 bands, 274 irreducible k-points): 4 s on 4 vCPUs (Intel Xeon).", "Together these used 3.9 vCPU-hours."]}}